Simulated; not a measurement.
{"formula": "Ca3WO6", "space_group": "P2_1/c", "property": "relaxed structure and ground state", "method": {"name": "r²SCAN+rVV10", "program": "dft", "spin_orbit_shift_from": {"band gap": "r²SCAN+rVV10+SOC", "formation energy": "r²SCAN+rVV10+SOC"}, "in_general": "The crystal is relaxed with density functional theory in a plane-wave PAW code, using r²SCAN+rVV10, with spin. That is r²SCAN, a meta-GGA functional, with the nonlocal rVV10 term for dispersion forces. DFT starts from a learned potential's guess (PET-MAD or PET-OMat) where that lies near the starting structure, and from the starting structure too where the guess goes far. A few collinear magnetic orders are tried wherever a moment survives, and the relaxation keeps the starting symmetry unless such an order lowers it. All this is at 0 K, for perfectly ordered crystals, without zero-point energy, spin–orbit coupling or a Hubbard U."}, "structure": {"cell": {"a": 5.508, "b": 5.799, "c": 9.651, "beta": 124.46}, "sites": [["Ca", "2a", 0, 0, 0], ["Ca", "4e", 0.2268, 0.0595, 0.7436], ["W", "2d", 0.5, 0, 0.5], ["O", "4e", 0.1645, 0.1753, 0.4491], ["O", "4e", 0.2615, 0.7241, 0.4282], ["O", "4e", 0.3911, 0.0541, 0.2747]], "relaxed_in": "r²SCAN+rVV10", "starting_structure": "a measured one from the Crystallography Open Database", "before_relaxation": {"space_group": "P2_1/c", "cell": {"a": 5.552, "b": 5.81, "c": 9.728, "beta": 124.61}, "sites": [["Ca", "2a", 0, 0, 0], ["Ca", "4e", 0.2294, 0.0569, 0.7442], ["W", "2d", 0.5, 0, 0.5], ["O", "4e", 0.1676, 0.1755, 0.4505], ["O", "4e", 0.2641, 0.7248, 0.4306], ["O", "4e", 0.387, 0.0526, 0.2746]]}}, "values": {"volume_Å3_per_atom": 12.71, "density_g_per_cm3": 5.23, "formation_energy_eV_per_atom": -3.11, "cohesive_energy_eV_per_atom": 6.32, "band_gap_eV": 3.63, "least_direct_gap_eV": 3.85, "formation_energy_with_spin_orbit_eV_per_atom": -3.105, "band_gap_with_spin_orbit_eV": 3.56, "magnetic_order": "none"}, "measured": ["Measured at an unlisted temperature: a = 5.552 Å, b = 5.810 Å, c = 9.728 Å and β = 124.61° (Day et al., Journal of Solid State Chemistry, 2011; COD 1563081). The relaxed volume is 1.6% smaller. In the measured cell, the relaxed fractional coordinates put every atom within 0.03 Å of its measured place."], "notes_on_the_results": {"notes": ["Relaxed Ca₃WO₆: space group P2_1/c, 20 atoms in the primitive cell, 12.71 Å³ per atom, 5.23 g/cm³", "Neighbours: Ca1 has 6 O (2 at 2.26, 2 at 2.30 and 2 at 2.32 Å) [CaO₆ octahedron, angles 85 to 95°]. Ca2 has 8 O at 2.31 to 2.96 Å [1 more O at 3.37 Å]. W has 6 O (2 at 1.91 and 4 at 1.93 Å) [WO₆ octahedron]. O1 has 1 W at 1.91 Å and 4 Ca (2 at 2.26 to 2.33 and 2 at 2.68 to 2.75 Å). O2 has 1 W at 1.93 Å and 4 Ca (3 at 2.32 to 2.55 and 1 at 2.96 Å). O3 has 1 W at 1.93 Å and 3 Ca (1 at 2.30, 1 at 2.31 and 1 at 2.37 Å). The shortest Ca–Ca distance is 3.21 Å and Ca–W 3.27 Å.", "Formation energy: −3.110 eV per atom, from fcc Ca (space group Fm-3m), bcc W (space group Im-3m) and O₂ molecules.", "Cohesive energy: 6.32 eV per atom, from free atoms. The elements' own are Ca 2.21, W 8.40, O 2.85. The calculated values leave out spin–orbit coupling, which lowers the cohesive energy of this crystal by 0.04 eV per atom, to 6.28. That estimate combines the change in its formation energy with those in the elements' own cohesive energies.", "Magnetism: no moments survive from a start with parallel spins.", "Band gap (r²SCAN+rVV10): 3.63 eV, indirect, from the zone-boundary point k = (0.5, 0, 0) to Γ. The least direct gap is 3.85 eV, at Γ. Here k is in the reciprocal axes of the conventional cell.", "Band gap in r²SCAN+rVV10, with spin–orbit coupling: 3.56 eV, against 3.63 eV without it. With it the least direct gap is 3.77 eV.", "In r²SCAN+rVV10 the coupling raises the formation energy by 0.005 eV per atom, to −3.105."]}, "run_times": {"this_calculation": ["r²SCAN+rVV10 single point, 2 runs (20 atoms): 6 s (36 k-points, spin-polarised) and 19 s (150 k-points) on 16 vCPUs.", "r²SCAN+rVV10 single point (20 atoms, 24 k-points): 6 s on 4 vCPUs (AMD EPYC).", "r²SCAN+rVV10 relaxation (20 atoms, 36 k-points, 5 steps): 18 s on 16 vCPUs (Intel Xeon).", "r²SCAN+rVV10 single point with band energies, 2 runs (20 atoms, 36 k-points): 11 s (bands at 27 k-points) and 24 s (bands at 92 k-points) on 16 vCPUs (Intel Xeon).", "r²SCAN+rVV10+SOC single point with band energies (20 atoms, 24 k-points, bands at 13 k-points): 20 s on 16 vCPUs (AMD EPYC).", "Together these used 27 vCPU-minutes."]}}